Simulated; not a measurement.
{"formula": "CuCrSnS4", "space_group": "Imma", "property": "surface energy and band edges", "of": {"face": "(0 0 1)", "terminations": ["2 S, with 2 Sn at 0.11 Å beneath it as cut", "Cu, with Cr2S4 at 1.19 Å beneath it as cut"]}, "method": {"name": "r²SCAN on a slab, with HSE06 for the band edges that are marked so", "program": "dft", "known_error": "Magnets with a gap are untested, and on ten faces of other crystals ionisation energies were on average 0.8 eV too low in r²SCAN and 0.4 eV off in HSE06, and up to 1.7 and 1.1 too low."}, "notes": ["The slab was started in the crystal's magnetic order, and no other was tried at the face.", "The band edges are the crystal's own, and leave out the face's states in the gap, which either side may hold.", "The moments are sizes, for each element's outermost atoms, however deep those lie. Each is within a sphere whose radius is about 0.4 of its atom's shortest bond, so a change in that bond at the face changes the value by that alone.", "The cut breaks 3.8 Cr–S (2.43 Å), 3.8 Cu–S (2.30 Å) and 3.8 Sn–S (2.54 Å) bonds per nm², for the two new faces together.", "The slab's two sides differ, so its energy and stress are their means, and any pair of numbers is in the order of the terminations.", "The slab's atoms weren't shaken in DFT, so any distortion that orders the orbitals at the face may have been missed. In our tests with a U on six faces whose ions have a choice of orbitals, shaking lowered two surface energies, by 12 and 23%.", "The slab is bare and stoichiometric. A learned potential (PET-OMat) chose its cut and starting positions, from which r²SCAN relaxed it, with its middle held. A reconstruction may have been missed.", "The values leave out spin–orbit coupling.", "The remaining notes are on the crystal's structure and ground state.", "r²SCAN can choose the wrong magnetic order, or give one to a crystal that really has none."], "caution": "The crystal's structure or ground state is in some doubt; see the notes after the results.", "values": {"mean_surface_energy_J_per_m2": 0.64, "ionisation_energy_eV": [5.5, 5.45], "electron_affinity_eV": [4.81, 4.75], "ionisation_energy_hse06_eV": [5.99, 5.97], "electron_affinity_hse06_eV": [4.72, 4.7], "filled_surface_states_above_valence_top_eV": 0.38, "mean_tensile_surface_stress_averaged_over_directions_N_per_m": 0.6, "outer_atoms_move_out_from_slab_middle_A": [{"S": 0.14}, {"Cu": -0.83}], "moment_within_spheres_of_topmost_atoms_μB": [{"Cr": 2.77}, {"Cr": 2.71}], "their_moment_within_spheres_in_the_crystal_μB": [{"Cr": 2.76}, {"Cr": 2.76}]}, "structure": {"cell": {"a": 7.147, "b": 7.283, "c": 10.155}, "sites": [["Cu", "4e", 0, 0.25, 0.6331], ["Cr", "4c", 0.25, 0.25, 0.25], ["Sn", "4a", 0, 0, 0], ["S", "8h", 0, 0.0213, 0.25], ["S", "8i", 0.2487, 0.25, 0.4891]], "relaxed_in": "r²SCAN", "starting_structure": "a calculated one from the Materials Project", "slab": {"atoms": 84, "thickness_A": 30.5, "surface_cell": {"a": 7.15, "b": 7.28, "gamma": 90.0}}}, "ground_state": {"method": "r²SCAN", "program": "dft", "energy_above_hull_meV_per_atom": 0, "magnetic_order": "antiferromagnetic"}, "notes_on_the_results": {"notes": ["The remaining notes are on the crystal's structure and ground state.", "Without a U, the gap in r²SCAN of a compound with moments on an open d shell can be several times too narrow."]}, "run_times": {"this_property": ["The learned potential PET-OMat, first guess at the structure, which DFT may not use (28 atoms): 14 s on 4 vCPUs (Intel Xeon).", "The learned potential PET-OMat, screening and relaxations of candidate slabs, 4 runs: from 2.0 min (at most 96 atoms, 1 face) to 4.7 min (at most 197 atoms, 5 faces) on 16 vCPUs, summing to 13 min.", "r²SCAN single point, 18 runs (spin-polarised): from 19 s (28 atoms, 72 k-points) to 17 min (84 atoms, 64 k-points, cell with vacuum) on 16 vCPUs, summing to 63 min.", "r²SCAN single point (56 atoms, 40 k-points, spin-polarised, cell with vacuum): 7 s on one H100 GPU.", "r²SCAN single point (28 atoms, 63 k-points, spin-polarised): 1.7 min on 4 vCPUs (Intel Xeon Platinum 8375C).", "r²SCAN single point (112 atoms, 36 k-points, spin-polarised, cell with vacuum): 9.8 min on 32 vCPUs (Intel Xeon).", "r²SCAN relaxation in a fixed cell, 6 runs (spin-polarised, cell with vacuum): from 57 s (56 atoms, 16 k-points, 5 steps) to 7.5 min (84 atoms, 16 k-points, 5 steps) on 16 vCPUs, summing to 27 min.", "r²SCAN relaxation in a fixed cell (56 atoms, 18 k-points, spin-polarised, cell with vacuum, 4 steps): 7 s on one H100 GPU.", "HSE06 single point with band energies (28 atoms, 18 k-points, bands at 2 k-points, spin-polarised): 86 s on 32 vCPUs (Intel Xeon).", "r²SCAN single point with band energies (28 atoms, 18 k-points, bands at 1 k-point, spin-polarised): 45 s on 4 vCPUs (Intel Xeon).", "r²SCAN single point with band energies, 3 runs (spin-polarised): from 16 s (28 atoms, 32 k-points, bands at 1 k-point) to 14 min (112 atoms, 9 k-points, bands at 14 k-points, cell with vacuum) on 16 vCPUs, summing to 17 min.", "HSE06 single point, 3 runs (spin-polarised, cell with vacuum): from 18 min (56 atoms, 9 k-points) to 30 min (84 atoms, 4 k-points) on 16 vCPUs (Intel Xeon), summing to 71 min.", "Together these used 57 vCPU-hours and 14 s of an H100.", "These runs were for 5 cuts of its faces together."]}}